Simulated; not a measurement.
{"formula": "Cs2W3O9(TeO3)", "space_group": "P6_3", "property": "relaxed structure and ground state", "method": {"name": "optB86b-vdW", "program": "VASP 6.6.1", "in_general": "The crystal is relaxed with density functional theory in VASP, a plane-wave PAW code, using optB86b-vdW, a nonlocal van der Waals functional, with spin. DFT starts from a learned potential's guess (PET-MAD or PET-OMat) where that lies near the starting structure, and from the starting structure too where the guess goes far. A few collinear magnetic orders are tried wherever a moment survives, and the relaxation keeps the starting symmetry unless such an order lowers it. All this is at 0 K, for perfectly ordered crystals, without zero-point energy, spin–orbit coupling or a Hubbard U. VASP gives the energies, forces and stresses, and our own optimiser moves the atoms and the cell, with the stress corrected for the finite cutoff."}, "values": {"volume_Å3_per_atom": 16.1, "density_g_per_cm3": 6.51, "formation_energy_eV_per_atom": -2.179, "band_gap_eV": 2.78, "least_direct_gap_eV": 2.81, "magnetic_order": "none"}, "structure": {"cell": {"a": 7.366, "c": 12.336}, "sites": [["Cs", "2b", "1/3", "2/3", 0], ["Cs", "2b", "1/3", "2/3", 0.3558], ["W", "6c", 0.1487, 0.338, 0.6632], ["Te", "2a", 0, 0, 0.4228], ["O", "6c", 0.09, 0.5483, 0.6269], ["O", "6c", 0.1219, 0.2481, 0.1729], ["O", "6c", 0.1266, 0.8636, 0.4976], ["O", "6c", 0.1946, 0.3852, 0.8035]], "relaxed_in": "optB86b-vdW", "starting_structure": "a measured one from the Crystallography Open Database", "before_relaxation": {"space_group": "P6_3", "cell": {"a": 7.328, "c": 12.408}, "sites": [["Cs", "2b", "1/3", "2/3", 0], ["Cs", "2b", "1/3", "2/3", 0.3569], ["W", "6c", 0.1459, 0.3387, 0.6635], ["Te", "2a", 0, 0, 0.4269], ["O", "6c", 0.0883, 0.5483, 0.6253], ["O", "6c", 0.1226, 0.2493, 0.1731], ["O", "6c", 0.1284, 0.8664, 0.4988], ["O", "6c", 0.1942, 0.39, 0.8012]]}}, "measured": ["Measured at an unlisted temperature: a = 7.328 Å and c = 12.408 Å (Zhao et al., Crystal Growth & Design, 2015; COD 4513481). The relaxed volume is 0.5% larger. In the measured cell, the relaxed fractional coordinates put every atom within 0.06 Å of its measured place."], "notes_on_the_results": {"notes": ["Relaxed Cs₂W₃O₉(TeO₃): space group P6_3, 36 atoms in the primitive cell, 16.10 Å³ per atom, 6.51 g/cm³", "Neighbours: Cs1 has 15 O at 3.02 to 3.75 Å. Cs2 has 15 O (3 at 3.11 and 12 at 3.50 to 3.77 Å) [3 more O at 3.91 Å]. W has 6 O at 1.76 to 2.11 Å [WO₆ octahedron, uneven bonds, angles 81 to 100°]. Te has 3 O at 1.91 Å [TeO₃ trigonal pyramid]. O1 has 2 W at 1.86 and 2.02 Å (139° apart) and 1 Cs at 3.12 Å. O2 has 2 W at 1.85 and 2.03 Å (149° apart) and 2 Cs at 3.42 and 3.50 Å. O3 has 1 Te at 1.91 Å, 1 W at 2.11 Å (Te–O–W 132°) and 3 Cs (1 at 3.11, 1 at 3.67 and 1 at 3.75 Å). O4 has 1 W at 1.76 Å and 3 Cs (1 at 3.02, 1 at 3.74 and 1 at 3.77 Å). The shortest W–W distance is 3.64 Å.", "Formation energy: −2.179 eV per atom, from bcc Cs (space group Im-3m), bcc W (space group Im-3m), trigonal Te (space group P3_121) and O₂ molecules.", "Magnetism: no moments survive from a start with parallel spins.", "Band gap (optB86b-vdW): 2.78 eV, indirect, from K to Γ. The least direct gap is 2.81 eV, at K."]}, "run_times": {"this_calculation": ["The learned potential PET-MAD, first guess at the structure, which DFT may not use (36 atoms): 14 s on 4 vCPUs (Intel Xeon).", "VASP, optB86b-vdW single point (36 atoms, 18 k-points, spin-polarised, light settings): 4.6 min on 32 vCPUs (AMD EPYC).", "The learned potential PET-OMat, finite-difference Hessian to precondition DFT's relaxation, 3 runs (36 atoms): 12 to 14 s each on 4 vCPUs (Intel Xeon), summing to 39 s.", "VASP, optB86b-vdW relaxation, 3 runs (36 atoms): from 8.6 min (18 k-points, 3 steps) to 13 min (48 k-points, 3 steps) on 32 vCPUs (AMD EPYC), summing to 32 min.", "VASP, optB86b-vdW single point with band energies (36 atoms, 18 k-points, bands at 33 k-points): 6.3 min on 32 vCPUs (AMD EPYC).", "Together these used 23 vCPU-hours."]}}